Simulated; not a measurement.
{"formula": "NaHg2", "space_group": "P6/mmm", "property": "relaxed structure and formation energy", "method": {"name": "r²SCAN", "program": "our DFT code", "known_error": "On alloys and other crystals with few anions or none in our tests, it missed measured formation enthalpies by 0.05 eV per atom and volumes by 1.5% on average. Its competing phases and elements may have used one too. Put on one zero, their energies agreed within 0.13 meV per atom in nine of ten, but about one magnetic run in fifty ended in another state."}, "notes": ["A learned potential took the relaxation's first steps, and DFT finished it. No distortion of lower symmetry was looked for, except any that an order of spins or orbitals brings, so the crystal may be unstable against one.", "The values with spin–orbit coupling rest on a further run, with no atom moved. All the others leave it out. In our tests on six compounds, our DFT code and VASP differed by 0.01 eV per atom on average in the coupling's effect on the formation energy.", "The hull is built from a list of measured and predicted phases of these elements, in the same method. Most of those were relaxed by a learned potential and then loosely by DFT, which in a few left the potential's cell as it was.", "The states at the Fermi level are averaged over about 0.1 eV.", "The formation energy is relative to bcc Na and solid Hg.", "Our list of phases has no other structure of this formula, so none was compared."], "values": {"formation_energy_eV_per_atom": -0.27, "energy_above_hull_meV_per_atom": 0, "cohesive_energy_eV_per_atom": 0.94, "band_gap_eV": 0.0, "states_at_fermi_level_per_eV_per_atom": 0.32, "unenhanced_sommerfeld_coefficient_mJ_per_K2_per_mol_of_atoms": 0.76, "density_g_per_cm3": 9.67, "volume_Å3_per_atom": 24.29, "magnetic_order": "none", "formation_energy_with_spin_orbit_eV_per_atom": -0.296, "band_gap_with_spin_orbit_eV": 0.0, "states_at_fermi_level_with_spin_orbit_per_eV_per_atom": 0.36, "dimensions_of_bonding": 3, "is_polar": false, "nearest_neighbours_Å": {"Hg–Hg": 2.94, "Na–Na": 3.25}, "neighbours": {"Na": "2 Na at 3.25 Å and 12 Hg at 3.36 Å", "Hg": "5 Hg (3 at 2.94 and 2 at 3.25 Å) and 6 Na at 3.36 Å"}, "lowest_mixture_of_other_formulas": [{"formula": "Na4Hg7", "space_group": "Cmmm", "share_of_atoms": 0.733, "formation_energy_eV_per_atom": -0.262, "structure_is_by_analogy": true}, {"formula": "NaHg3", "space_group": "P6_3/mmc", "share_of_atoms": 0.267, "formation_energy_eV_per_atom": -0.22, "structure_is_from": "the Materials Project"}], "energy_above_that_mixture_meV_per_atom": -19}, "measured": ["Measured at an unlisted temperature: a = 5.029 Å and c = 3.230 Å (Nielsen and Baenziger, Acta Crystallographica 7, 277, 1954; COD 2310236). The relaxed volume is 3.0% larger.", "The measured enthalpy of formation is −0.26 eV per atom, at room temperature, taken here to be of the form with space group P6/mmm (quoted by McKisson and Bromley, Report UCRL-578, 1950). Measured enthalpies take mercury as liquid, and the calculation as solid.", "The measured melting point is 627 K (quoted by Antoine, NASA Technical Note D-3951, 1967).", "A measured enthalpy of formation is usually for about 298 K, and from the elements in their standard states. It includes zero-point motion and the heat that the compound and its elements take up from 0 K, which a calculated formation energy leaves out.", "Measured: band gap 0 eV (hexagonal, a metal, no gap).", "Measured: density 9.96 g/cm³ (modified AlB2 type, X-ray density from lattice parameters).", "Measured: density 9.94 g/cm³ (modified AlB2 type).", "Measured: formation enthalpy -78.24 kJ/mol (powder, 291 K, calorimetry).", "Measured: formation enthalpy -76.4 kJ/mol (298 K).", "Measured: formation enthalpy -75 kJ/mol (at room temperature).", "Measured: volume 23.58 Å³/atom (diffraction)."], "structure": {"cell": {"a": 5.088, "c": 3.249}, "sites": [["Na", "1a", 0, 0, 0], ["Hg", "2d", "1/3", "2/3", 0.5]], "relaxed_in": "r²SCAN", "before_relaxation": {"source": "a measured one from the Crystallography Open Database", "space_group": "P6/mmm", "cell": {"a": 5.029, "c": 3.23}, "sites": [["Na", "1a", 0, 0, 0], ["Hg", "2d", "1/3", "2/3", 0.5]]}}, "notes_on_the_results": {"notes": ["The relaxed crystal is itself among the listed phases, one from the Materials Project, and the Materials Project or the COD lists a sample in its space group.", "No lower state came from starting with parallel spins."]}, "run_times": {"relaxation_and_ground_state": ["Our DFT code, r²SCAN single point, 4 runs (3 atoms): from 5 s (175 k-points, spin-polarised) to 7 s (539 k-points, spin-polarised, light settings) on 4 vCPUs (AMD EPYC), summing to 22 s.", "Our DFT code, r²SCAN relaxation (3 atoms, 768 k-points, 4 steps): 8 s on 4 vCPUs (AMD EPYC).", "Our DFT code, r²SCAN relaxation (3 atoms, 3,380 k-points, 7 steps): 9 s on 16 vCPUs (AMD EPYC).", "Our DFT code, r²SCAN single point with band energies (3 atoms, 768 k-points, bands at 251 k-points): 5 s on 4 vCPUs (AMD EPYC).", "Our DFT code, r²SCAN single point with density of states (3 atoms, 2,592 k-points): 11 s on 4 vCPUs (AMD EPYC).", "Our DFT code, r²SCAN+SOC single point with density of states (3 atoms, 2,592 k-points): 9 s on 16 vCPUs (AMD EPYC).", "Together these used 7.9 vCPU-minutes."]}}